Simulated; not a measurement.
{"formula": "SrCu2As2", "space_group": "P4/nmm", "property": "electric field gradients and quadrupole couplings", "method": {"name": "r²SCAN", "program": "dft", "known_error": "In our tests on 74 crystals, 83 quadrupole couplings of various elements lay typically 10% from the measured ones, and within 25% four times in five, though small ones can be far off."}, "notes": ["The gradients are for atoms at rest. Vzz is the tensor's principal value of largest size. A coupling is the size of eQVzz/h, for the isotope's tabulated quadrupole moment Q (Stone, IAEA, INDC(NDS)-0833, 2021). A site's number counts its element's sites in the structure's order."], "caution": "Some of these results are doubtful; see the notes after them.", "structure": {"origin_choice": 2, "cell": {"a": 4.302, "c": 10.045}, "sites": [["Sr", "2c", 0.25, 0.25, 0.2453], ["Cu", "2a", 0.75, 0.25, 0], ["Cu", "2c", 0.25, 0.25, 0.6252], ["As", "2b", 0.75, 0.25, 0.5], ["As", "2c", 0.25, 0.25, 0.8689]], "relaxed_in": "r²SCAN", "starting_structure": "a calculated one from the Open Quantum Materials Database"}, "values": {"sites": {"Sr": {"Vzz_1e21_V_per_m2": 1.39, "asymmetry": 0.0, "isotope": "87Sr", "quadrupole_coupling_size_MHz": 10.2, "highest_NQR_line_MHz": 1.7}, "Cu1": {"Vzz_1e21_V_per_m2": 0.73, "asymmetry": 0.0, "Vzz_axis": "along c", "isotope": "63Cu", "quadrupole_coupling_size_MHz": 3.89, "highest_NQR_line_MHz": 1.95}, "Cu2": {"Vzz_1e21_V_per_m2": -2.74, "asymmetry": 0.0, "Vzz_axis": "along c (towards a neighbouring As)", "isotope": "63Cu", "quadrupole_coupling_size_MHz": 14.6, "highest_NQR_line_MHz": 7.3}, "As1": {"Vzz_1e21_V_per_m2": -19.5, "asymmetry": 0.0, "isotope": "75As", "quadrupole_coupling_size_MHz": 146, "highest_NQR_line_MHz": 73.2}, "As2": {"Vzz_1e21_V_per_m2": 0.9, "asymmetry": 0.0, "isotope": "75As", "quadrupole_coupling_size_MHz": 6.74, "highest_NQR_line_MHz": 3.37}}}, "ground_state": {"method": "r²SCAN", "program": "dft", "energy_above_hull_meV_per_atom": 0, "magnetic_order": "none"}, "notes_on_the_results": {"notes": ["By Löwdin's projections, Cu1's d orbitals hold 9.75 electrons, and dxy + dx²−y² − (dxz + dyz)/2 − dz² is +0.02, with z along the axis of Vzz; Cu2's d orbitals hold 9.70 electrons, and dxy + dx²−y² − (dxz + dyz)/2 − dz² is −0.02, with z along the axis of Vzz. These counts move charge from anions to cations, so they compare only between sites with like neighbours, and to about 0.03 electron. A positive imbalance makes Vzz more positive, but uneven p orbitals, which aren't counted, often outweigh it.", "At Sr, As1 and As2, a coarser mesh of k-points may change the gradient by up to a quarter, or by 0.04 × 10²¹ V/m² where it is small."]}, "run_times": {"this_property": ["r²SCAN single point with electric field gradients (10 atoms, 2,250 k-points): 20 s on 16 vCPUs (AMD EPYC).", "r²SCAN single point with electric field gradients (10 atoms, 968 k-points): 31 s on 4 vCPUs (AMD EPYC).", "r²SCAN single point (10 atoms, 486 k-points): 26 s on 4 vCPUs (AMD EPYC).", "Together these used 9.1 vCPU-minutes."]}}